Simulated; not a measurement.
{"formula": "Hg2SiO4", "space_group": "Fddd", "property": "relaxed structure and formation energy", "method": {"name": "r²SCAN+rVV10", "program": "dft", "known_error": "On layered crystals in our tests, it missed measured formation enthalpies by 0.08 eV per atom and volumes by 1.9% on average. Its competing phases and elements may have used any of our builds. Put on one zero, their energies agreed within 0.13 meV per atom in nine of ten, but about one magnetic run in fifty ended in another state."}, "notes": ["A learned potential took the relaxation's first steps, and DFT finished it. No distortion of lower symmetry was looked for, except any that an order of spins or orbitals brings, so the crystal may be unstable against one.", "The values with spin–orbit coupling rest on a further run, with no atom moved. All the others leave it out.", "The hull is built from a list of measured and predicted phases of these elements, in the same method. Most of those were relaxed by a learned potential and then loosely by DFT, which in a few left the potential's cell as it was.", "Our list of phases has no other structure of this formula, so none was compared.", "The relaxed crystal is itself among the listed phases, one from the Materials Project.", "The gap in r²SCAN+rVV10 is typically 20 to 30% too narrow, by our tests."], "values": {"formation_energy_eV_per_atom": -1.555, "energy_above_hull_meV_per_atom": 11, "cohesive_energy_eV_per_atom": 4.08, "band_gap_eV": 1.83, "gap_is_direct": true, "least_direct_gap_eV": 1.83, "density_g_per_cm3": 8.49, "volume_Å3_per_atom": 13.78, "magnetic_order": "none", "formation_energy_with_spin_orbit_eV_per_atom": -1.55, "band_gap_with_spin_orbit_eV": 1.84, "least_direct_gap_with_spin_orbit_eV": 1.84, "dimensions_of_bonding": 3, "is_polar": false, "nearest_neighbours_Å": {"Si–O": 1.64, "Hg–O": 2.05}, "neighbours": {"Hg": "6 O (2 at 2.05, 2 at 2.67 and 2 at 2.70 Å, the nearest two 165° apart)", "Si": "4 O at 1.64 Å [SiO₄ tetrahedron, angles 104 to 113°]", "O": "1 Si at 1.64 Å and 3 Hg (1 at 2.05, 1 at 2.67 and 1 at 2.70 Å)"}, "shortest_distances_of_other_pairs_Å": {"Hg–Si": 3.34, "Hg–Hg": 3.44}, "lowest_mixture_of_other_formulas": [{"formula": "HgO", "space_group": "Pnma", "share_of_atoms": 0.571, "formation_energy_eV_per_atom": -0.448, "structure_is_from": "the Materials Project"}, {"formula": "SiO2", "space_group": "P3_221", "share_of_atoms": 0.429, "formation_energy_eV_per_atom": -3.055, "structure_is_from": "the Materials Project"}], "energy_above_that_mixture_meV_per_atom": 11}, "structure": {"origin_choice": 2, "cell": {"a": 6.513, "b": 10.527, "c": 11.255}, "sites": [["Hg", "16f", 0.125, 0.4463, 0.125], ["Si", "8a", 0.125, 0.125, 0.125], ["O", "32h", 0.0141, 0.2788, 0.4559]], "relaxed_in": "r²SCAN+rVV10", "before_relaxation": {"source": "a calculated one from the Materials Project", "space_group": "Fddd", "origin_choice": 2, "cell": {"a": 6.605, "b": 11.225, "c": 11.372}, "sites": [["Hg", "16f", 0.125, 0.4401, 0.125], ["Si", "8a", 0.125, 0.125, 0.125], ["O", "32h", 0.015, 0.2836, 0.4554]]}}, "notes_on_the_results": {"notes": ["Through its 6 O, Hg shares edges with 4 Hg and 1 Si, and corners with 4 Hg (Hg–O–Hg 123°) and 4 Si. Through its 4 O, Si shares edges with 2 Hg, and corners with 8 Hg.", "The strongest bonds, judged by their lengths, form layers, but the longer bonds between those, of which the shortest is Hg–O at 2.67 Å, add up to enough for the network to count as three-dimensional. They wouldn't if all were about 0.1 Å longer, so calling it three-dimensional says little about how firmly the layers hold.", "The formation energy is relative to solid Hg, diamond Si and O₂ molecules.", "No moments survive from a start with parallel spins.", "The band gap is direct, at Γ."]}, "run_times": {"relaxation_and_ground_state": ["The learned potential PET-MAD, first guess at the structure, which DFT may not use (14 atoms): 11 s on 4 vCPUs (Intel Xeon).", "r²SCAN+rVV10 single point, 2 runs (14 atoms): 6 s (32 k-points) and 11 s (45 k-points, spin-polarised) on 4 vCPUs (AMD EPYC).", "r²SCAN+rVV10 relaxation (14 atoms, 45 k-points, 8 steps): 13 s on 4 vCPUs (AMD EPYC).", "r²SCAN+rVV10 relaxation (14 atoms, 6×6×6 k-mesh, 2 steps): 7 s on 16 vCPUs (AMD EPYC).", "r²SCAN+rVV10 single point with band energies (14 atoms, 45 k-points, bands at 57 k-points): 6 s on 16 vCPUs (AMD EPYC).", "r²SCAN+rVV10 single point with band energies (14 atoms, 45 k-points, bands at 4 k-points): 6 s on 4 vCPUs (AMD EPYC).", "r²SCAN+rVV10+SOC single point with band energies (14 atoms, 32 k-points, bands at 9 k-points): 8 s on 16 vCPUs (Intel Xeon).", "Together these used 8.7 vCPU-minutes."]}}